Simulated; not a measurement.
{"formula": "HgIn4Se3", "space_group": "Pmn2_1", "property": "electric field gradients and quadrupole couplings", "method": {"name": "r²SCAN+rVV10", "program": "dft", "known_error": "These runs use's own PAW data, which differ from the ground state's."}, "notes": ["The gradients are for atoms at rest. Vzz is the tensor's principal value of largest size. A coupling is the size of eQVzz/h, for the isotope's tabulated quadrupole moment Q (Stone, IAEA, INDC(NDS)-0833, 2021). A site's number counts its element's sites in the structure's order.", "Spin–orbit coupling is left out, which can move the gradients at and beside Hg and In. In our tests it moved some heavy elements' by next to nothing, and Bi's in Bi₂Se₃ by over half.", "We haven't compared a gradient at Hg with measurement, so the known error doesn't cover it."], "caution": "The crystal's structure or ground state is in some doubt; see the notes after the results.", "structure": {"cell": {"a": 9.119, "b": 8.086, "c": 6.993}, "sites": [["Hg", "2a", 0, 0.1376, 0], ["In", "2a", 0, 0.1514, 0.3995], ["In", "2a", 0, 0.8123, 0.9305], ["In", "4b", 0.2366, 0.3299, 0.9349], ["Se", "2a", 0, 0.7909, 0.5424], ["Se", "4b", 0.2468, 0.6503, 0.0407]], "relaxed_in": "r²SCAN+rVV10", "starting_structure": "a calculated one from the Alexandria database"}, "values": {"sites": {"Hg": {"Vzz_1e21_V_per_m2": 39.1, "asymmetry": 0.29, "Vzz_axis": "along c (towards a neighbouring In)", "isotope": "201Hg", "quadrupole_coupling_size_MHz": 366, "highest_NQR_line_MHz": 185}, "In1": {"Vzz_1e21_V_per_m2": -3.83, "asymmetry": 0.31, "isotope": "115In", "quadrupole_coupling_size_MHz": 71.5, "highest_NQR_line_MHz": 11.8}, "In2": {"Vzz_1e21_V_per_m2": -11.9, "asymmetry": 0.25, "isotope": "115In", "quadrupole_coupling_size_MHz": 222, "highest_NQR_line_MHz": 36.9}, "In3": {"Vzz_1e21_V_per_m2": -13.0, "asymmetry": 0.36, "isotope": "115In", "quadrupole_coupling_size_MHz": 243, "highest_NQR_line_MHz": 40.0}, "Se1": {"Vzz_1e21_V_per_m2": -7.35, "asymmetry": 0.34}, "Se2": {"Vzz_1e21_V_per_m2": -5.33, "asymmetry": 0.36}}}, "ground_state": {"method": "r²SCAN+rVV10", "program": "dft", "energy_above_hull_meV_per_atom": 124, "magnetic_order": "none"}, "notes_on_the_results": {"notes": ["At In1, In2, In3, Se1 and Se2, a coarser mesh of k-points may change the gradient by up to a quarter, or by 0.04 × 10²¹ V/m² where it is small.", "The remaining notes are on the crystal's structure and ground state.", "The ground state's bands, in r²SCAN+rVV10, touch or overlap only slightly, and that functional can close a real gap."]}, "run_times": {"this_property": ["r²SCAN+rVV10 single point with electric field gradients (16 atoms, 384 k-points): 3.3 min on 4 vCPUs (Intel Xeon).", "r²SCAN+rVV10 single point with electric field gradients on a coarser k-mesh as a check (16 atoms, 180 k-points): 59 s on 4 vCPUs (Intel Xeon).", "Together these used 17 vCPU-minutes."]}}